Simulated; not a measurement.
{"formula": "Zr3Pd4P4", "space_group": "Pm", "property": "band gap", "method": {"name": "HSE06, without phonons or spin–orbit coupling", "program": "dft", "known_error": "In our tests HSE06 closed several narrow gaps, of up to 0.3 eV, and an optical one of 0.75 eV. A zero can also be false where the real crystal has a lower symmetry."}, "values": {"band_gap_eV": 0.0}, "structure": {"cell": {"a": 6.529, "b": 3.813, "c": 7.462, "beta": 90.28}, "sites": [["Zr", "1a", 0, 0, 0], ["Zr", "1a", 0.4964, 0, 0.1473], ["Zr", "1b", 0.5645, 0.5, 0.5168], ["Pd", "1a", 0.3859, 0, 0.7678], ["Pd", "1a", 0.887, 0, 0.3948], ["Pd", "1b", 0.1787, 0.5, 0.2771], ["Pd", "1b", 0.6758, 0.5, 0.8894], ["P", "1a", 0.284, 0, 0.4551], ["P", "1a", 0.7925, 0, 0.7044], ["P", "1b", 0.2788, 0.5, 0.9574], ["P", "1b", 0.7868, 0.5, 0.2045]], "relaxed_in": "r²SCAN", "starting_structure": "a guess, made by putting other elements into a known structure and scaling its cell"}, "ground_state": {"method": "r²SCAN", "program": "dft", "energy_above_hull_meV_per_atom": 12, "band_gap_eV": 0.0, "magnetic_order": "none"}, "notes_on_the_results": {"notes": ["The valence and conduction bands overlap, by at least 0.46 eV."]}, "run_times": {"this_property": ["HSE06 single point with band energies (11 atoms, 105 k-points, bands at 14 k-points): 37 s on 16 vCPUs (AMD EPYC)."]}}